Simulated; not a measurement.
{"material": "anatase TiO₂ with 2 Nd for Ti and 1 O vacancy in 16 formula units, in the lowest arrangement found, stress-free", "wanted": "its permittivity, soft modes and gap, as a capacitor's dielectric", "series": ["anatase TiO₂ with 2 M for Ti and 1 O vacancy in 16 formula units, in the lowest arrangement found, stress-free: M changes", "anatase TiO₂ with n times 2 Nd for Ti and 1 O vacancy, in the lowest arrangement found, stress-free: the share changes"], "method": "Plane-wave PAW DFT in VASP 6.6.1 (a patched build, r10), at 0 K and without spin, in a neutral periodic cell, Ti₁₄Nd₂O₃₁. It has a cutoff of 600 eV, mostly the GW potentials, a correction for Pulay stress, and 4 k-points, moved a quarter of a step off Γ. The 4f shell of Nd is held in the core. The learned potential PET-MAD relaxed all 49 distinct arrangements of the added and missing atoms. It then searched for distortions from 222 shaken starts, and PBEsol relaxed its lowest 6 minima and went on from the lowest. The arrangements had two searches, of which the second and longer favoured symmetric ones, and replaced the first only if PBEsol put it 3 meV per formula unit lower. Each functional relaxed the atoms and the lattice itself, and went on downhill wherever a vibration at Γ was unstable, alone or with a strain, whose stiffness was taken from the learned potential. So only distortions with this cell's period were tried. PBEsol then relaxed the cell again from the forms into which a field of 1 MV/cm, in any functional, had switched it while storing under a quarter of its work, and from each minimum of a later search that had been lower, though by under 3 meV per formula unit. Its lowest may have another arrangement of the atoms, and the other functionals went on from that one. Force constants are by central differences: along all 138 directions in PBEsol, and along the soft and polar ones (26 in r²SCAN+rVV10 and 32 in the LDA) in the others, with PBEsol's between the rest. Optical permittivities and Born charges are by perturbation theory, which VASP doesn't have for meta-GGAs. So each permittivity that is labelled r²SCAN+rVV10 has that functional's structure and forces, but PBEsol's optical part and Born charges on that structure. For fields of 1 MV/cm, the atoms are relaxed at fixed strain under the field's forces on their zero-field Born charges, with the symmetry that the field leaves. Gaps are on a finer mesh through Γ. A hybrid's is for the r²SCAN+rVV10 structure, as PBEsol's gap there plus the hybrid's change from it on a coarse mesh. The dielectric-dependent hybrid is PBE0 with its share of exact exchange set to 1 over PBEsol's mean optical permittivity there.", "definitions": "Permittivities are relative and at fixed strain, for one domain with classical ions at 0 K, and have no part from moving walls, hopping defects or carriers. a, b and c are the conventional axes of the ideal anatase structure, as this cell deforms them. Where it shears them, values along a, b and c are along the three perpendicular directions that lie nearest to them. A mean is a third of the trace. A numerical range is for every force constant being 0.1 eV/Å² stiffer or softer, and a permittivity is given as over a value where a direction that carries a dipole is too flat to resolve. The permittivity between two fields is the change in electric displacement over the change in field, each applied to the relaxed cell. An axis's soft mode is the lowest transverse vibration that gives at least a tenth of the ions' permittivity along it, or else the one that gives most. Where several give about a tenth, a slight change in the forces can change which that is. A negative frequency is an imaginary one. A polar distortion is one that allows a polarisation which the ions on their ideal sites wouldn't, and may be only a dopant's off-centring. Shifts are from the nearest ideal sites, less the anions' mean shift. Their polarisation has no part from the electrons, and includes that of the atoms that move around a dopant or vacancy, which isn't ferroelectricity. Space groups hold within 0.012 Å, and coordinations are Hoppe's effective ones. A cell's framework is the bonds of the cations on Ti's sites, up to 1.3 times each one's mean length. The cell counts as its phase while it keeps most of the ideal framework's bonds, gains few others, and keeps roughly its shape, so it may be tilted, distorted, or rebuilt around a dopant.", "known_errors": ["Against measurements, where the first method is judged by marks that were set beforehand. In these checks alone, a cell with any polar distortion counts as having a 1/ε of 0, since none of the measured crystals is ferroelectric.", "1/ε of rutile, anatase, SnO₂ and GeO₂ at room temperature, in r²SCAN+rVV10, PBEsol and the LDA: 7 values are off by a mean 27%, 31% and 21%, or with signs −23%, −31% and −19% (mark 20%). That misses.", "1/ε of rutile, titanates and BaZrO₃ under 50 K, in r²SCAN+rVV10, PBEsol and the LDA: 6 values are off by a mean 32%, 49% and 31%, or with signs −27%, −49% and −2.7% (mark 20%). That misses.", "1/ε between undoped oxides or their axes, in r²SCAN+rVV10, PBEsol and the LDA: 20 changes are off by 23%, 24% and 26% of their mean size (mark 50%); the sign is right in 20, 20 and 20 of 20 (mark 80%). That passes. Scored again afterwards, with each polar cell's own permittivity: 20 changes are off by 24%, 26% and 26% of their mean size; the sign is right in 20, 19 and 20 of 20.", "1/ε with doping or alloying, in rutile, perovskites and MgO, where Al in rutile has only a sign, in r²SCAN+rVV10, PBEsol and the LDA: 7 changes are off by 132%, 122% and 136% of their mean size (mark 50%); the sign is right in 8, 5 and 7 of 10 (mark 80%). That misses. Scored again afterwards, with each polar cell's own permittivity: 7 changes are off by 62%, 72% and 63% of their mean size; the sign is right in 8, 6 and 7 of 10.", "SrTiO₃'s permittivity between ±1 MV/cm at room temperature, from a fit that is probably extrapolated, and which of two directions in rutile a field lowers more, in r²SCAN+rVV10, PBEsol and the LDA: 1 value is off by 39%, 54% and 17%, or with signs 39%, 54% and 17% (mark 30%); the sign is right in 1, 1 and 1 of 1 (mark 100%). That misses.", "Undoped oxides' soft modes at room temperature, in r²SCAN+rVV10, PBEsol and the LDA: 11 values are off by a mean 17%, 27% and 15%, or with signs −14%, −27% and −9% (mark 15%). That misses.", "Undoped oxides' lattice constants at room temperature, in r²SCAN+rVV10, PBEsol and the LDA: 12 values are off by a mean 0.2%, 0.3% and 1.2%, or with signs −0.2%, −0.3% and −1.2% (mark 0.5%). That passes.", "Undoped oxides' optical permittivity, which for the first method is PBEsol's on its structure, in r²SCAN+rVV10, PBEsol and the LDA: 7 values are off by a mean 15%, 16% and 15%, or with signs 15%, 16% and 15% (mark 10%). That misses.", "Undoped oxides' gaps, mostly optical ones, in HSE06, the dielectric-dependent hybrid, r²SCAN+rVV10, PBEsol and the LDA: 18 values are off by a mean 8%, 6%, 29%, 42% and 40%, or with signs −2.6%, 3.0%, −29%, −42% and −40% (mark 10%); 11 changes are off by 38%, 20%, 38%, 48% and 43% of their mean size (mark 50%); the sign is right in 10, 11, 10, 9 and 10 of 11 (mark 80%). That passes.", "A ferroelectric cell's permittivity is that of one frozen domain. So a dopant or strain that makes it more polar can lower it here, and yet raise it at room temperature, by bringing the Curie point nearer. No such permittivity has a check against measurements.", "A finer k-mesh moved a soft mode's force constant by up to 0.1 eV/Å² in rutile, anatase and SrTiO₃, which is about 3% of a permittivity of 100, and 30% of one of 1,000. Equivalent axes can differ by as much. Four cases were repeated whole on finer meshes, which moved their gaps by under 1%.", "In the first 63 repeats in Quantum ESPRESSO, with other potentials, PBEsol's 1/ε differed by a median 3%. Soft crystals differed more: KTaO₃'s permittivity was about 330 here and 2,500 there, and BaO's 109 and 75.", "A doped cell is one arrangement, and not an average over them. So the arrangement, and the cell's shape, can decide the sign of a change, and of a trend with the share.", "The learned potential slightly favours polar forms. Of the first 135 cells that were searched again from another seed, two ended lower, by 1 and 4 meV per formula unit. "], "doubts": ["Some of these results are doubtful; see the notes after them."], "static_permittivity_along_a_b_c": {"r²SCAN+rVV10": [40.2, 62.1, 24.4], "PBEsol": [42.3, 62.2, 25.8]}, "mean_static_permittivity": {"r²SCAN+rVV10": 42.2, "PBEsol": 43.4}, "principal_static_permittivities": {"r²SCAN+rVV10": [23.7, 40.1, 62.9], "PBEsol": [25.0, 42.2, 63.1]}, "optical_permittivity_along_a_b_c": {"PBEsol on the r²SCAN+rVV10 structure": [6.04, 6.39, 5.77], "PBEsol": [6.02, 6.36, 5.76]}, "along b (the most polarisable axis in PBEsol)": {"static_permittivity's_numerical_range": {"r²SCAN+rVV10": [60.4, 64.1], "PBEsol": [60.3, 64.4]}, "permittivity_between_fields_of_±1_MV_per_cm": {"r²SCAN+rVV10": 81.7, "PBEsol": 88.6}, "energy_stored_in_each_field_J_per_cm3": {"r²SCAN+rVV10": [2.73, 3.05], "PBEsol": [2.89, 3.23]}}, "soft_mode_along_a_b_c_per_cm": {"r²SCAN+rVV10": [261, 241, 311], "PBEsol": [252, 231, 293]}, "its_share_of_the_ions'_permittivity": {"r²SCAN+rVV10": [0.29, 0.11, 0.13], "PBEsol": [0.23, 0.13, 0.12]}, "the_cell's_lowest_and_highest_optical_vibration_per_cm": {"PBEsol": [57, 897]}, "gap_eV": {"r²SCAN+rVV10": 2.54, "PBEsol": 2.16, "HSE06": 3.68, "dielectric-dependent hybrid": 3.64}, "dielectric-dependent_hybrid's_share_of_exact_exchange": 0.165, "space_group": {"r²SCAN+rVV10": "P1, with a polar distortion", "PBEsol": "P1, with a polar distortion", "LDA": "Pm, whose arrangement is itself polar"}, "a_b_c_A": {"r²SCAN+rVV10": [3.836, 3.783, 9.674], "PBEsol": [3.826, 3.782, 9.704]}, "angles_deg": {"r²SCAN+rVV10": [90.1, 88.5, 90.0], "PBEsol": [90.1, 88.3, 90.0]}, "volume_per_formula_unit_A3": {"r²SCAN+rVV10": 35.08, "PBEsol": 35.09}, "what_explains_them_in_r²SCAN+rVV10": {"by_element": {"Ti": {"mean_bond_A": 1.937, "shortest_bond_A": 1.686, "coordination": 5.6, "largest_shift_A": 0.58, "mean_PBEsol_born_charge_along_a_b_c_e": [5.77, 6.21, 5.29]}, "Nd": {"mean_bond_A": 2.341, "shortest_bond_A": 2.229, "coordination": 5.8, "largest_shift_A": 1.59, "mean_PBEsol_born_charge_along_a_b_c_e": [4.16, 4.52, 4.4]}, "O": {"largest_shift_A": 1.17, "mean_PBEsol_born_charge_along_a_b_c_e": [-2.87, -3.1, -2.67]}}, "framework's_bonds": {"ideal": 93, "lost": 0, "new": 5}, "cations_on_the_sites_beside_each_anion_vacancy": ["Nd Ti Ti"], "valence_edge": {"over_the_mean_potential_at_the_oxygen_cores_eV": 122.42, "elements'_shares": {"O": 0.96}}, "conduction_edge": {"over_the_mean_potential_at_the_oxygen_cores_eV": 124.95, "elements'_shares": {"Ti": 0.95, "O": 0.05}}}, "changes": {"from": "anatase TiO₂, stress-free", "1000 over the mean static permittivity": {"r²SCAN+rVV10": 2.7, "PBEsol": 3.7, "methods_agree_on_the_sign": "no"}, "the permittivity between fields of ±1 MV/cm along the most polarisable axis": {"r²SCAN+rVV10": 24.4, "PBEsol": 26.0, "methods_agree_on_the_sign": "yes"}, "the gap, in eV": {"r²SCAN+rVV10": -0.01, "PBEsol": 0.02, "HSE06": -0.01, "dielectric-dependent hybrid": 0.14, "methods_agree_on_the_sign": "too close to tell"}}, "r²SCAN+rVV10_structure": {"cell_A": [[7.671, -0.002, 0.102], [-0.002, 7.566, -0.008], [0.128, -0.01, 9.673]], "fractional_positions": {"Ti": "0.9750 0.0051 0.0003; 0.2468 0.2503 0.5045; 0.9977 0.2497 0.2603; 0.2263 0.0082 0.7537; 0.9758 0.4922 0.0003; 0.0696 0.7497 0.2393; 0.2266 0.5100 0.7543; 0.4588 0.9987 0.9986; 0.7456 0.2500 0.5064; 0.5015 0.2488 0.2473; 0.7270 0.0056 0.7624; 0.4597 0.4919 0.9992; 0.8035 0.7500 0.5262; 0.7268 0.4963 0.7627", "Nd": "0.3447 0.7505 0.4828; 0.6786 0.7485 0.1714", "O": "0.9835 0.9938 0.2117; 0.2273 0.2504 0.7201; 0.9964 0.2507 0.4598; 0.2206 0.9994 0.9639; 0.2442 0.0122 0.5549; 0.9737 0.2492 0.0505; 0.2482 0.2498 0.2963; 0.9800 0.0030 0.8004; 0.9834 0.5055 0.2114; 0.2405 0.7502 0.7255; 0.2211 0.5006 0.9645; 0.2474 0.4881 0.5557; 0.9694 0.7494 0.0480; 0.2884 0.7499 0.2523; 0.9803 0.4986 0.8006; 0.5214 0.0109 0.1944; 0.7302 0.2505 0.7203; 0.4978 0.2486 0.4600; 0.7288 0.9885 0.9672; 0.7647 0.0039 0.5596; 0.4599 0.2486 0.0360; 0.7508 0.2498 0.3040; 0.4813 0.0085 0.7956; 0.5206 0.4873 0.1949; 0.7343 0.7503 0.7202; 0.6340 0.7498 0.4069; 0.7287 0.5098 0.9676; 0.7640 0.4962 0.5596; 0.4710 0.7494 0.0109; 0.0122 0.7495 0.4294; 0.4817 0.4919 0.7961"}}, "notes_on_the_results": {"doubts": ["From some starts the learned potential relaxed the anatase cell into another structure, which it put about 16 meV per formula unit lower, so that cell is probably only metastable.", "The anatase cell is partly rebuilt, since its framework has 5 bonds that the ideal phase lacks.", "In the LDA a vibration that carries a dipole is so soft that the static permittivity along b (the most polarisable axis in PBEsol) is uncertain by more than 20%.", "The functionals end in different space groups, which adds to their differences.", "In r²SCAN+rVV10 and PBEsol a field of 1 MV/cm seems to switch the cell to another polarisation or form, which may even lie slightly lower, so the permittivity between the fields includes that jump, and may not be reversible.", "In r²SCAN+rVV10, PBEsol and the LDA the cell is polar, so its permittivity may be a frozen ferroelectric's, and far from that at room temperature."]}, "run_times": ["a search with the learned potential PET-MAD (47 atoms): 368 s on 16 vCPUs (AMD EPYC).", "a search with the learned potential PET-MAD (47 atoms): 534 s on 32 vCPUs (AMD EPYC).", "PBEsol relaxation in VASP, 10 runs (47 atoms): 369 to 1,208 s each on 32 vCPUs (AMD EPYC, Intel Xeon).", "PBEsol forces on displaced atoms in VASP, 22 runs (47 atoms): 1,427 to 5,511 s each on 32 vCPUs (AMD EPYC, Intel Xeon).", "r²SCAN+rVV10 relaxation in VASP, 6 runs (47 atoms): 700 to 1,507 s each on 32 vCPUs (AMD EPYC, Intel Xeon).", "PBEsol permittivity and Born charges by perturbation theory in VASP, 4 runs (47 atoms): 1,349 to 3,021 s each on 32 vCPUs (AMD EPYC, Intel Xeon).", "r²SCAN+rVV10 forces on displaced atoms in VASP, 15 runs (47 atoms): 853 to 2,005 s each on 32 vCPUs (AMD EPYC, Intel Xeon).", "r²SCAN+rVV10 relaxation under constant forces in VASP, 12 runs (47 atoms): 656 to 2,704 s each on 32 vCPUs (AMD EPYC, Intel Xeon).", "PBEsol relaxation under constant forces in VASP, 4 runs (47 atoms): 289 to 1,149 s each on 32 vCPUs (AMD EPYC, Intel Xeon).", "LDA relaxation in VASP, 2 runs (47 atoms): 458 to 516 s each on 32 vCPUs (Intel Xeon).", "LDA forces on displaced atoms in VASP, 18 runs (47 atoms): 179 to 3,431 s each on 32 vCPUs (AMD EPYC, Intel Xeon).", "LDA permittivity and Born charges by perturbation theory in VASP, 2 runs (47 atoms): 1,617 to 1,700 s each on 32 vCPUs (AMD EPYC).", "LDA relaxation under constant forces in VASP, 3 runs (47 atoms): 523 to 766 s each on 32 vCPUs (AMD EPYC).", "r²SCAN+rVV10 levels on a fine mesh in VASP (47 atoms): 1,744 s on 32 vCPUs (AMD EPYC).", "PBEsol levels on a fine mesh in VASP, 2 runs (47 atoms): 594 to 949 s each on 32 vCPUs (AMD EPYC, Intel Xeon).", "LDA levels on a fine mesh in VASP (47 atoms): 1,150 s on 32 vCPUs (AMD EPYC).", "HSE06 single point in VASP (47 atoms): 1,529 s on 32 vCPUs (AMD EPYC).", "dielectric-dependent hybrid single point in VASP (47 atoms): 1,309 s on 32 vCPUs (AMD EPYC).", "a relaxation with the learned potential PET-MAD (47 atoms): 114 s on 8 vCPUs (AMD EPYC)."]}